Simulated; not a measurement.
{"formula": "ScHfTaO6", "space_group": "P4_2nm", "property": "piezoelectric response", "method": {"name": "r²SCAN, from the Berry phases and stresses of strained cells, the Born charges and the vibrations at Γ, at 0 K", "program": "dft", "known_error": "In our tests of r²SCAN on three crystals like wurtzite, d₃₃ was 2 to 20% from the measured one, and a soft crystal's coefficients, or those whose electrons' and atoms' parts largely cancel, can be much further off."}, "notes": ["The coefficients are the independent ones of one domain, in Voigt's notation, with x along a and y in the plane of a and b. e is for a held strain, and d for a free crystal. Both change sign in the inverted crystal.", "The values leave out spin–orbit coupling.", "The remaining notes are on the crystal's structure and ground state.", "In a wide-gap oxide of Ti, V, Nb, Ta, Mo or W, the gap in r²SCAN is typically 0 to 15% below the measured edge of absorption, by our tests."], "caution": "Some of these results are doubtful; see the notes after them.", "structure": {"cell": {"a": 4.789, "c": 9.481}, "sites": [["Sc", "2a", 0, 0, 0], ["Hf", "2a", 0, 0, 0.3329], ["Ta", "2a", 0, 0, 0.6671], ["O", "4c", 0.1904, 0.1904, 0.5073], ["O", "4c", 0.1931, 0.1931, 0.8248], ["O", "4c", 0.2046, 0.2046, 0.1698]], "relaxed_in": "r²SCAN", "starting_structure": "a calculated one from the Alexandria database"}, "values": {"largest_longitudinal_e_C_per_m2": 0.13, "largest_longitudinal_d_pC_per_N": 0.5, "largest_shear_d_pC_per_N": 1.0, "size_of_hydrostatic_d_pC_per_N": 0.4, "largest_longitudinal_g_mV_m_per_N": 1.7, "largest_thickness_coupling_k2_percent": 0.0, "largest_shear_thickness_coupling_k2_percent": 0.0, "largest_clamped_film_e31f_C_per_m2": 0.12, "largest_harvesting_figure_GPa": 0.05, "e_C_per_m2": {"e15": -0.1, "e31": -0.11, "e33": -0.04}, "d_pC_per_N": {"d15": -1.0, "d31": -0.2, "d33": 0.1}, "elastic_constants_GPa": {"C11": 279, "C12": 192, "C13": 146, "C33": 470, "C44": 103, "C66": 211}}, "ground_state": {"method": "r²SCAN", "program": "dft", "energy_above_hull_meV_per_atom": 29, "magnetic_order": "none"}, "notes_on_the_results": {"notes": ["The longitudinal e is largest in size along any direction 52° from c, at −0.13 C/m². Of that, +0.01 comes from the electrons with the atoms held, and −0.14 from the atoms' shifts, to which the vibration at 515 cm⁻¹ (99% O, by kinetic energy) gives −0.17.", "A plate's most nearly longitudinal thickness vibration has a coupling k² of under 0.1%, however the plate is cut. A shear thickness vibration's k² is under 0.1% in any cut.", "In a film that its substrate holds in the plane, the transverse coefficient e₃₁,f, which is the charge on its faces for a stretch in the plane, is up to 0.12 C/m² in size, with the film's normal along (x, y, z) = (0.90, 0.00, 0.44). With that normal, e₃₁,f is +0.12 C/m² for a stretch along (x, y, z) = (−0.44, 0.00, 0.90), against +0.01 for one across that. Of the +0.12, −0.01 comes from the electrons with the atoms held, and +0.13 from the atoms' shifts, to which the vibration at 515 cm⁻¹ (99% O, by kinetic energy) gives +0.27. The harvesting figure e₃₁,f²/ε is under 0.1 GPa.", "In size, the largest longitudinal d is 0.5 pC/N, along any direction 56° from c. The largest voltage coefficient g of a plate with electrodes on its faces, which is d over the free crystal's permittivity, both along its normal, is 1.7 mV m/N, along any direction 57° from c. The largest shear coefficient of any cut is 1.0 pC/N in size, with the field along any direction normal to c, and the shear in a plane that contains the field. The hydrostatic coefficient, which is the polarisation that an equal pressure on all sides gives, is 0.4 pC/N in size. For a field along the polar axis, in whichever sense gives the larger result, the least of the three principal strain coefficients is −0.1 pC/N. That is no further from zero than its error of 0.8 pC/N, so its sign isn't settled."]}, "run_times": {"this_property": ["r²SCAN DFPT Γ-point phonons, permittivity and Born charges with their ground state (18 atoms, 75 k-points, further k-points of its own for the field's response): 29 s on 16 vCPUs (AMD EPYC).", "r²SCAN single point with Berry-phase polarisation, 5 runs (18 atoms, 108 k-points): 27 to 53 s each on 4 vCPUs (Intel Xeon), summing to 3.4 min.", "Together these used 21 vCPU-minutes."]}}